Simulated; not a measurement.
{"formula": "CsNdO2", "space_group": "P6_3/mmc", "property": "orbital make-up of the electronic states", "method": {"name": "r²SCAN, with Löwdin's projections of the states", "program": "our DFT code", "known_error": "In our tests on 61 crystals, our DFT code and VASP agreed within 0.05 eV on a centre and 1 point on a share nine times in ten, but another choice of orbitals often changes a share by 10 to 60% of itself, and typically moves a centre by 0.1 eV, or by 0.3 for an early metal's d and 0.7 for a metal's p."}, "notes": ["Our DFT code projects the states on free atoms' orbitals, made orthogonal by Löwdin's method, and our own script averages over energy, so counts and shares are approximate.", "A shell's centre is the mean energy of the middle 80% of its filled states, over all its element's atoms, and its marks are the means around their 10% and 90% points. Its count includes its share of the bonds, so a formally empty shell has one too.", "What a shell has below the lowest energy that is counted, as in the 2s bands of N, O and F, is left out, so its count can be short.", "Energies are from the valence-band top, and states are counted down to −12 eV, or −17 for Cs 5p. A shell may have gaps between its marks, so its centre is a mean and needn't be a level. Weight in a distant band can pull a mark far out, and the centre too.", "The shares of the highest filled and the lowest empty state are means over any states that are degenerate with them. Those within 0.3 eV can differ, since a flatter band nearby can outweigh that state.", "The empty d shell of Cs isn't projected on, so the other atoms' shares take in part of that weight.", "The d shell of Nd is wide enough to take in part of the neighbours' states, so its weight in the filled states can be too high.", "These states are calculated without spin–orbit coupling, which would split Cs 5p.", "The remaining notes are on the crystal's structure and ground state.", "Nd is calculated as trivalent, with its 4f electrons held in the core, so their moment and levels are left out. Its PAW file is pslibrary's, regenerated with an added f projector that was set by agreement with VASP.", "The gap in r²SCAN is usually too narrow, but the 4f levels that are left out, above all Pr's and Tb's, can really lie inside a wide gap, and make the real one narrower still."], "caution": "Some of these results are doubtful; see the notes after them.", "structure": {"cell": {"a": 3.684, "c": 13.791}, "sites": [["Cs", "2c", "1/3", "2/3", 0.25], ["Nd", "2a", 0, 0, 0], ["O", "4f", "1/3", "2/3", 0.5855]], "relaxed_in": "r²SCAN", "starting_structure": "a measured one from the Crystallography Open Database"}, "values": {"filled_shells": {"Cs 5p": {"electrons_per_atom": 5.9, "centre_eV": -7.75, "lower_mark_eV": -8.9, "upper_mark_eV": -7.0}, "Nd 5d": {"electrons_per_atom": 1.3, "centre_eV": -1.4, "lower_mark_eV": -2.5, "upper_mark_eV": -0.6}, "O 2p": {"electrons_per_atom": 5.0, "centre_eV": -0.88, "lower_mark_eV": -1.8, "upper_mark_eV": -0.2}}, "shares_within_0.3_eV_of_the_valence_band_top_percent": {"O 2p": 93, "Nd 5d": 1, "the rest": 5}, "shares_within_0.3_eV_of_the_conduction_band_bottom_percent": {"Nd 5d": 39, "O 2p": 3, "the rest": 59}, "shares_of_the_highest_filled_state_percent": {"O 2p": 94, "the rest": 6}, "shares_of_the_lowest_empty_state_percent": {"Nd 5d": 39, "O 2p": 2, "the rest": 59}}, "ground_state": {"method": "r²SCAN", "program": "our DFT code", "energy_above_hull_meV_per_atom": 0, "magnetic_order_without_4f_moments": "none"}, "notes_on_the_results": {"notes": ["The highest energy at which Cs 5p holds most of the states is −6.69 eV, and the next band begins 4.35 eV above that.", "The rest of the states lies in shells that aren't named, such as most elements' outer s, or in no orbital, as between the atoms. At the conduction-band bottom it is so large that the named shells are a poor description. Most metals' empty p shells aren't projected on, so their neighbours' counts and shares take in part of that weight.", "The remaining notes are on the crystal's structure and ground state.", "Only estimates put some other structures of this formula higher, so one may still be lower. They rest partly on a stored DFT result in VASP's r²SCAN, shifted by a fit to the scale of our DFT code's r²SCAN, and partly on a structure that a learned potential relaxed, and DFT didn't."]}, "run_times": {"this_property": ["Our DFT code, r²SCAN single point with density of states (8 atoms, 192 k-points, 1,156-point k-mesh for the density of states): 9 s on 16 vCPUs (AMD EPYC)."]}}